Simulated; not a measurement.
{"formula": "Ga3AlN4", "space_group": "P-43m", "property": "point defect", "of": {"defect": "interstitial H"}, "method": {"name": "r²SCAN supercell at one k-point, searched from several starting structures in PBEsol, corrected for its size, and set against HSE06's band edges", "program": "VASP 6.6.1, with our DFT code for the band edges and the permittivity, and pydefect 0.10.1 for the correction", "known_error": "Hydrogen's levels were 0.07 eV from measured ones on average in eight semiconductors, though in wide gaps it came out deep where a shallow state is also seen; formation energies were 0.5 eV off for Schottky and Frenkel pairs, nearly all in halides, and a like calculation of neutral oxygen vacancies was 0.8 eV off."}, "notes": ["Charges from +1 to −1 were calculated, in a supercell of 72 atoms whose images lie 10.0 Å apart. There, at one mean-value k-point, away from Γ, VASP relaxed ten defect structures with PBEsol, and then, with r²SCAN, the best at each charge that the defect held. A relaxation stops, often at its first step in the second functional, once it is predicted to gain under 4 meV more in the first or 8 meV in the second, and that gain is counted. One that runs out of steps may have up to 50 meV left. The size correction (after Kumagai and Oba) uses a static permittivity of 9.4.", "H₂ is taken as no richer than at 1000 K and 1 bar, and all else is at 0 K.", "Only its likeliest places were calculated, so a lower one may have been missed. Only the nearest neighbours are listed, so longer bonds may be left out. HSE06 often makes so wide a gap too narrow, by a few tenths of an eV or, in the widest, by over 2 eV, so levels may lie further from one edge or both than is given, and one just inside the true gap may be missed. The edges' error also passes into the formation energies of charged states, and of those with a shallow or localised carrier.", "The remaining notes are on the crystal's structure and ground state.", "The gap in r²SCAN is typically 20 to 30% too narrow, by our tests."], "values": {"host_band_gap_eV": 3.63, "stable_charges": [1, -1], "transition_levels": [{"charges": "+1/-1", "above_valence_band_eV": 2.8, "below_conduction_band_eV": 0.83}], "formation_energy_with_fermi_level_at_valence_band_top_eV": {"+1": 0.06, "-1": 5.66}, "formation_energy_with_fermi_level_in_mid_gap_eV": 1.87, "growth_for_these_energies": {"favours_the_defect": "most", "chemical_potentials_from_elements_at_0_K_eV": {"H": -0.71}, "in_equilibrium_with": ["H₂ gas at 1000 K and 1 bar"]}}, "structure": {"cell": {"a": 4.466}, "sites": [["Ga", "3c", 0, 0.5, 0.5], ["Al", "1a", 0, 0, 0], ["N", "4e", 0.2447, 0.2447, 0.2447]], "relaxed_in": "r²SCAN", "starting_structure": "a calculated one from the Open Quantum Materials Database"}, "ground_state": {"method": "r²SCAN", "program": "our DFT code", "energy_above_hull_meV_per_atom": 12, "magnetic_order": "none"}, "notes_on_the_results": {"notes": ["Aligned by the mean electrostatic potential, HSE06's valence-band top lies 0.59 eV below r²SCAN's, and its conduction-band bottom 0.24 eV above r²SCAN's, whose gap is 2.80 eV with the supercell's settings. Unless it is said below, a deep level stays put while those edges move, so its depth changes by that edge's shift.", "The level (+1/−1) takes more than one electron at once (negative U), and there the charge 0 lies 0.79 eV higher by a hydrogen-like estimate.", "At a charge of +1, it has 1 N at 1.05 Å. At a charge of −1, it has 1 Al at 1.78 Å and 3 Ga at 1.86 Å.", "The remaining notes are on the crystal's structure and ground state.", "Another structure of this formula, one from the Materials Project in space group Pm, lies 8 meV per atom below the crystal."]}, "run_times": {"this_property": ["Our DFT code, r²SCAN single point (8 atoms, 5×5×5 k-mesh): 5 s on 4 vCPUs (AMD EPYC).", "Our DFT code, HSE06 single point (8 atoms, 5×5×5 k-mesh): 6 s on 16 vCPUs (AMD EPYC).", "Our DFT code, r²SCAN single point with band energies (8 atoms, 256 k-points, bands at 4 k-points): 6 s on 4 vCPUs (AMD EPYC).", "Our DFT code, r²SCAN DFPT Γ-point phonons, permittivity and Born charges with their ground state (8 atoms, 256 k-points, further k-points of its own for the field's response): 11 s on 16 vCPUs (AMD EPYC).", "pydefect, finite-size charge corrections, 10 runs: 2 s each on 4 vCPUs (AMD EPYC), summing to 20 s.", "Its runs, timed or not, include those on the perfect crystal, and any on an element, but not those behind its hull of competing phases."]}}